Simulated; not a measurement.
{"material": "amorphous Si₀.₇P₀.₃O₂.₁₅ on monolayer WSe₂", "family": "amorphous insulators on monolayer channels", "design": {"channel": "WSe2", "host": "Si", "guest": "P", "share": 0.3, "nitrogen": 0}, "what": "one periodic stack of amorphous Si₀.₇P₀.₃O₂.₁₅ and monolayer WSe₂, with two interfaces", "formula": "W12H8O90P12Se24Si28", "method": "A stack is periodic, with one perfect trigonal prismatic sheet of 12 formula units between the two faces of a film of the insulator. The film was melted and quenched alone by the learned potential PET-MAD, with every mass set to 25 u, and four hydrogens on each face, which extra anions balance (two H₂O in an oxide). Restraints kept it within 21 Å, the anions apart, and each hydrogen on an anion near its face. That potential, with D3's dispersion, laid the sheet on the film and set the stack's height. Then r²SCAN+rVV10 relaxed its atoms for up to about eight steps at Γ, and r²SCAN at one other k-point lined up the sheet and the film's middle by the potentials at their atoms. The insulator's edges are medians over 6 cells of the glass alone, which PET-MAD quenched and r²SCAN relaxed. They are from PBE0 with 1/ε∞ of exact exchange, in one snapshot of PET-MAD's zero-point and 300 K vibrations. The sheet is cut from the 2H crystal, as r²SCAN+rVV10 relaxes that. Its edges are the free sheet's in HSE06, each moved as spin–orbit coupling moves r²SCAN's. The code is our DFT code, but for the crystal, the spin–orbit shifts and the glass's ε∞, which are VASP's.", "check_against_measurements": {"summary": "This method failed its check, against 20 barriers for holes by photoemission on MoS₂ and WS₂ of one or more layers. A change of insulator was 1.31 eV off (root mean square), where 0.5 was allowed and predicting no change gives 1.28. The values were 1.0 eV off, and the worst, one each of TiO₂ and ZnO, 2.5 eV. Three changes of channel on silica were 0.95 eV off, against 0.57. Six conduction edges by internal photoemission were from 0.4 eV too low to 1.4 eV too high. These figures are from before hydrogen was tethered to the anions in the melt. The channel's gap, which the barrier for electrons subtracts, is unchecked, as are the density, the permittivity and the bonds.", "properties": {}}, "caveats": ["The barriers rest on the dipoles of the film's faces, which the potential and the assumed amount of hydrogen set, and the standard errors leave that out. The potential feels no long-range field, and nothing keeps a film unpolarised. So a stack's barriers are for the film's middle, between faces whose own can differ by 2 eV. An insulator that is grown on a sheet may meet it quite differently, and its screening of the sheet's gap isn't included.", "A stack has a gap if r²SCAN gives it over 0.3 eV at its one k-point. The others are averaged in, and the mean is unsound if they are the majority.", "By our own rule, a cell is partly crystallised if its cations' strongest Bragg peak is over half a perfect crystal's. Glassy ones have 0.15 to 0.4 of it, and some lie between.", "The hybrid's gaps of these glasses can miss those of real films by about 2 eV either way. Silica's is 9.9 eV against a measured 8.9 (Afanas'ev and Stesmans, 2000).", "The quick quench leaves defects in some films, such as molecules of water, or silicon with under four anions."], "against_photoemission": "This very pair wasn't compared. In the check's SiO₂ on multilayer WSe₂, the insulator's conduction edge over the channel's valence edge is 0.41 eV below one group's measured value. This design may miss by another amount.", "this_stack": {"electron_barrier_ev": 1.564, "hole_barrier_ev": 6.04, "r2scan_gap_at_one_k_point_ev": 2.236}, "mean_of_all_stacks": {"electron_barrier_ev": 2.41, "hole_barrier_ev": 5.197, "percent_with_a_gap": 68.75}, "partly_crystallised": false, "strongest_bragg_peak_of_the_cations": 0.28, "closest_pair_across_without_hydrogen": {"atoms": "Se–O", "angstrom": 3.1}, "hydrogens_on_no_anion": 0, "oxygens_with_two_or_more_hydrogens": 1, "silicons_with_under_four_anions": 0, "quench_ps": 13.8, "structure_from_learned_potential": {"lattice_angstrom": [[11.424, 0.0, 0.0], [-5.712, 9.894, 0.0], [0.0, 0.0, 28.313]], "sites_fractional": [["W", 0.1722, 0.6652, 0.0638], ["Se", 0.8406, 0.3323, 0.0053], ["Se", 0.8391, 0.3324, 0.1224], ["W", 0.3394, 0.9987, 0.0637], ["Se", 0.0061, 0.6652, 0.0051], ["Se", 0.0058, 0.6648, 0.1227], ["W", 0.1736, 0.1652, 0.0643], ["Se", 0.84, 0.8325, 0.0051], ["Se", 0.8392, 0.8319, 0.1227], ["W", 0.3403, 0.4989, 0.0641], ["Se", 0.0077, 0.1664, 0.0059], ["Se", 0.0065, 0.1648, 0.1227], ["W", 0.5063, 0.8315, 0.0633], ["Se", 0.1729, 0.498, 0.0057], ["Se", 0.173, 0.4992, 0.1228], ["W", 0.5066, 0.3321, 0.0641], ["Se", 0.1725, 0.9985, 0.0052], ["Se", 0.1725, 0.9977, 0.1227], ["W", 0.6727, 0.6654, 0.0636], ["Se", 0.3404, 0.3317, 0.006], ["Se", 0.3399, 0.3324, 0.1231], ["W", 0.8401, 0.9987, 0.0641], ["Se", 0.5059, 0.6644, 0.0047], ["Se", 0.5068, 0.6662, 0.1224], ["W", 0.6731, 0.1655, 0.0639], ["Se", 0.3391, 0.8317, 0.0049], ["Se", 0.3397, 0.8318, 0.1217], ["W", 0.8396, 0.4992, 0.0638], ["Se", 0.5069, 0.1658, 0.0052], ["Se", 0.5064, 0.1649, 0.1226], ["W", 0.0057, 0.8312, 0.064], ["Se", 0.6729, 0.4984, 0.0049], ["Se", 0.673, 0.4994, 0.1222], ["W", 0.0065, 0.3319, 0.0645], ["Se", 0.6738, 0.9992, 0.0052], ["Se", 0.6724, 0.9982, 0.1222], ["O", 0.6638, 0.1777, 0.6183], ["Si", 0.7308, 0.4569, 0.6863], ["Si", 0.4875, 0.2188, 0.4569], ["O", 0.5582, 0.2524, 0.8001], ["O", 0.077, 0.2033, 0.8532], ["O", 0.5014, 0.8572, 0.7056], ["O", 0.4198, 0.892, 0.3851], ["O", 0.8224, 0.4096, 0.6578], ["Si", 0.8201, 0.2825, 0.6314], ["O", 0.5636, 0.5801, 0.4667], ["P", 0.3, 0.304, 0.4381], ["O", 0.1272, 0.5459, 0.5926], ["O", 0.2845, 0.3902, 0.9042], ["Si", 0.8814, 0.2695, 0.7857], ["O", 0.5432, 0.1637, 0.5035], ["O", 0.7122, 0.7549, 0.4042], ["O", 0.139, 0.6355, 0.682], ["O", 0.2784, 0.4159, 0.4626], ["O", 0.0005, 0.8365, 0.7084], ["Si", 0.7756, 0.4053, 0.4107], ["O", 0.7754, 0.5139, 0.3733], ["Si", 0.0597, 0.3946, 0.5691], ["Si", 0.7846, 0.9858, 0.5011], ["P", 0.9, 0.0841, 0.3184], ["O", 0.6273, 0.3316, 0.4358], ["P", 0.4726, 0.7788, 0.2617], ["O", 0.9477, 0.8064, 0.5462], ["Si", 0.8707, 0.8631, 0.5788], ["O", 0.2083, 0.8051, 0.4432], ["O", 0.8613, 0.0538, 0.9056], ["Si", 0.9175, 0.0914, 0.8525], ["O", 0.9379, 0.5503, 0.8882], ["O", 0.5399, 0.7118, 0.2418], ["Si", 0.6702, 0.6651, 0.6461], ["P", 0.5397, 0.0309, 0.5132], ["O", 0.3466, 0.3421, 0.634], ["O", 0.8205, 0.5675, 0.7259], ["P", 0.9797, 0.879, 0.8241], ["O", 0.159, 0.5672, 0.4474], ["O", 0.8761, 0.2066, 0.6652], ["O", 0.4448, 0.8816, 0.2293], ["O", 0.7948, 0.5505, 0.539], ["O", 0.6863, 0.8312, 0.4836], ["O", 0.1827, 0.8036, 0.2248], ["Si", 0.9748, 0.1835, 0.6999], ["O", 0.7262, 0.7348, 0.5955], ["O", 0.0618, 0.4054, 0.8895], ["P", 0.284, 0.6134, 0.8158], ["O", 0.9566, 0.9326, 0.627], ["O", 0.9401, 0.5932, 0.3006], ["O", 0.7908, 0.507, 0.2216], ["O", 0.0399, 0.6684, 0.3859], ["O", 0.974, 0.4429, 0.2364], ["O", 0.6036, 0.9183, 0.6234], ["O", 0.9847, 0.2623, 0.7486], ["P", 0.439, 0.9507, 0.7073], ["O", 0.6095, 0.3175, 0.7124], ["Si", 0.1354, 0.4202, 0.4606], ["O", 0.7744, 0.2826, 0.3799], ["O", 0.9703, 0.0968, 0.2736], ["O", 0.9874, 0.1613, 0.3611], ["O", 0.12, 0.9583, 0.809], ["Si", 0.3544, 0.9177, 0.4323], ["O", 0.4736, 0.9881, 0.5635], ["O", 0.2322, 0.4561, 0.8197], ["O", 0.9061, 0.4824, 0.4433], ["O", 0.8244, 0.7161, 0.4708], ["O", 0.9574, 0.8082, 0.8749], ["O", 0.9208, 0.0251, 0.7092], ["O", 0.834, 0.148, 0.8232], ["O", 0.9015, 0.7707, 0.347], ["P", 0.6089, 0.2331, 0.7558], ["O", 0.6613, 0.5209, 0.6538], ["Si", 0.5008, 0.7839, 0.653], ["O", 0.4536, 0.9205, 0.4782], ["O", 0.7629, 0.7726, 0.6865], ["O", 0.0362, 0.3002, 0.4273], ["Si", 0.022, 0.5001, 0.8582], ["O", 0.851, 0.9752, 0.5506], ["Si", 0.8637, 0.4703, 0.2638], ["Si", 0.1865, 0.7015, 0.7334], ["O", 0.8465, 0.1621, 0.205], ["Si", 0.916, 0.8981, 0.6821], ["O", 0.354, 0.7326, 0.6308], ["Si", 0.2111, 0.5969, 0.6403], ["Si", 0.5512, 0.0246, 0.6138], ["O", 0.3261, 0.9083, 0.2998], ["O", 0.3647, 0.3343, 0.3917], ["Si", 0.4629, 0.9483, 0.3331], ["Si", 0.1658, 0.3607, 0.8676], ["O", 0.8844, 0.7511, 0.7931], ["P", 0.6839, 0.7071, 0.4567], ["O", 0.0617, 0.6895, 0.7619], ["Si", 0.9384, 0.7111, 0.7454], ["O", 0.4385, 0.9998, 0.6564], ["O", 0.0172, 0.6873, 0.4915], ["O", 0.7515, 0.3324, 0.2897], ["O", 0.3876, 0.2715, 0.4754], ["O", 0.563, 0.1065, 0.3289], ["O", 0.4207, 0.7031, 0.8323], ["O", 0.7953, 0.1341, 0.3117], ["Si", 0.0647, 0.6384, 0.4411], ["P", 0.2222, 0.3443, 0.6408], ["O", 0.1253, 0.2395, 0.6787], ["O", 0.1694, 0.629, 0.8414], ["P", 0.8887, 0.6733, 0.5138], ["O", 0.1575, 0.1714, 0.4404], ["Si", 0.7242, 0.2188, 0.3285], ["Si", 0.9149, 0.6377, 0.3525], ["O", 0.5276, 0.8596, 0.3086], ["O", 0.8065, 0.933, 0.3352], ["O", 0.079, 0.3921, 0.5149], ["O", 0.68, 0.0448, 0.5172], ["O", 0.397, 0.0767, 0.4291], ["O", 0.1306, 0.3174, 0.5962], ["O", 0.5175, 0.073, 0.7392], ["O", 0.8982, 0.9561, 0.8256], ["Si", 0.0051, 0.139, 0.4206], ["P", 0.2949, 0.8226, 0.2538], ["O", 0.3076, 0.6917, 0.2701], ["Si", 0.852, 0.8598, 0.3754], ["O", 0.959, 0.9717, 0.4098], ["O", 0.9019, 0.3209, 0.5831], ["O", 0.7513, 0.2464, 0.7541], ["O", 0.2957, 0.8672, 0.7265], ["O", 0.2394, 0.4814, 0.6618], ["O", 0.9443, 0.4145, 0.8109], ["O", 0.8845, 0.0873, 0.4637], ["O", 0.5271, 0.6605, 0.6557], ["O", 0.2602, 0.6325, 0.7615], ["H", 0.8857, 0.2557, 0.2144], ["H", 0.0509, 0.4565, 0.2545], ["H", 0.7314, 0.5394, 0.2312], ["H", 0.8886, 0.1274, 0.227], ["H", 0.9407, 0.6349, 0.8811], ["H", 0.7651, 0.0027, 0.9106], ["H", 0.3714, 0.4119, 0.8918], ["H", 0.0274, 0.8668, 0.8969]]}, "structure_after_r2scan": {"lattice_angstrom": [[11.424, 0.0, 0.0], [-5.712, 9.894, 0.0], [0.0, 0.0, 28.313]], "sites_fractional": [["W", 0.2115, 0.6815, 0.0591], ["Se", 0.879, 0.3481, 0.0004], ["Se", 0.8786, 0.3497, 0.1185], ["W", 0.3793, 0.0154, 0.0593], ["Se", 0.0457, 0.6823, 0.0001], ["Se", 0.045, 0.6812, 0.1183], ["W", 0.2125, 0.1819, 0.0595], ["Se", 0.8805, 0.8497, 0.0002], ["Se", 0.8788, 0.8482, 0.118], ["W", 0.3794, 0.5157, 0.0591], ["Se", 0.0473, 0.1834, 0.0008], ["Se", 0.046, 0.182, 0.1187], ["W", 0.5451, 0.8473, 0.0588], ["Se", 0.2118, 0.5149, 0.0005], ["Se", 0.2127, 0.5158, 0.1184], ["W", 0.5464, 0.3483, 0.0594], ["Se", 0.2129, 0.0158, 0.0003], ["Se", 0.2124, 0.0151, 0.1185], ["W", 0.712, 0.682, 0.0585], ["Se", 0.3803, 0.3483, 0.001], ["Se", 0.3797, 0.3491, 0.1184], ["W", 0.88, 0.0163, 0.0594], ["Se", 0.545, 0.6813, 0.9995], ["Se", 0.5463, 0.6818, 0.1179], ["W", 0.7124, 0.1824, 0.0598], ["Se", 0.3783, 0.8484, 0.0001], ["Se", 0.3785, 0.8474, 0.1175], ["W", 0.879, 0.5155, 0.0589], ["Se", 0.5461, 0.1818, 0.0005], ["Se", 0.5456, 0.1817, 0.1188], ["W", 0.0465, 0.8487, 0.0594], ["Se", 0.712, 0.5148, 0.9998], ["Se", 0.7124, 0.5164, 0.1176], ["W", 0.0454, 0.3486, 0.0597], ["Se", 0.7118, 0.0157, 0.001], ["Se", 0.7117, 0.0142, 0.1183], ["O", 0.6414, 0.1621, 0.6199], ["Si", 0.7151, 0.4454, 0.6869], ["Si", 0.4847, 0.2235, 0.4589], ["O", 0.531, 0.2274, 0.7985], ["O", 0.0697, 0.1948, 0.8445], ["O", 0.4811, 0.8384, 0.7036], ["O", 0.4136, 0.9038, 0.3816], ["O", 0.8049, 0.3973, 0.6574], ["Si", 0.7987, 0.2684, 0.631], ["O", 0.557, 0.5804, 0.4752], ["P", 0.2938, 0.3021, 0.4429], ["O", 0.0963, 0.5327, 0.595], ["O", 0.2716, 0.3677, 0.9027], ["Si", 0.8677, 0.2589, 0.7867], ["O", 0.5436, 0.1655, 0.5044], ["O", 0.7009, 0.7439, 0.409], ["O", 0.1204, 0.6315, 0.6829], ["O", 0.2679, 0.4113, 0.4676], ["O", 0.9769, 0.8264, 0.7144], ["Si", 0.7714, 0.4089, 0.4118], ["O", 0.7732, 0.5189, 0.3749], ["Si", 0.0366, 0.3857, 0.5691], ["Si", 0.7827, 0.9869, 0.5057], ["P", 0.8915, 0.0765, 0.3228], ["O", 0.6241, 0.3389, 0.4384], ["P", 0.4528, 0.792, 0.2545], ["O", 0.9443, 0.8083, 0.5482], ["Si", 0.8634, 0.8582, 0.582], ["O", 0.2113, 0.8079, 0.445], ["O", 0.8755, 0.0543, 0.9055], ["Si", 0.9109, 0.0822, 0.8511], ["O", 0.9225, 0.5268, 0.8909], ["O", 0.5214, 0.7295, 0.2326], ["Si", 0.6546, 0.6539, 0.646], ["P", 0.5358, 0.0301, 0.5125], ["O", 0.3269, 0.3387, 0.6342], ["O", 0.8048, 0.5546, 0.7268], ["P", 0.9468, 0.8481, 0.8318], ["O", 0.1548, 0.5671, 0.4481], ["O", 0.8564, 0.1939, 0.6645], ["O", 0.4364, 0.9095, 0.2273], ["O", 0.8033, 0.5517, 0.544], ["O", 0.6889, 0.8329, 0.4874], ["O", 0.1763, 0.8446, 0.2211], ["Si", 0.9549, 0.1724, 0.6999], ["O", 0.7187, 0.7267, 0.5964], ["O", 0.0549, 0.3897, 0.8882], ["P", 0.2714, 0.6048, 0.8154], ["O", 0.945, 0.9203, 0.6314], ["O", 0.9426, 0.6067, 0.3026], ["O", 0.8096, 0.5131, 0.2211], ["O", 0.0371, 0.6756, 0.3884], ["O", 0.0068, 0.4695, 0.2435], ["O", 0.5811, 0.9022, 0.6211], ["O", 0.9692, 0.2565, 0.7473], ["P", 0.422, 0.9347, 0.706], ["O", 0.5941, 0.3051, 0.7123], ["Si", 0.1268, 0.4191, 0.462], ["O", 0.765, 0.284, 0.3813], ["O", 0.9576, 0.0776, 0.2786], ["O", 0.9854, 0.1521, 0.3649], ["O", 0.0916, 0.9141, 0.8224], ["Si", 0.3533, 0.924, 0.4305], ["O", 0.458, 0.9795, 0.561], ["O", 0.228, 0.4508, 0.8193], ["O", 0.9025, 0.4858, 0.4448], ["O", 0.8176, 0.7077, 0.4744], ["O", 0.8964, 0.7724, 0.8808], ["O", 0.8979, 0.0143, 0.7109], ["O", 0.8211, 0.1333, 0.8221], ["O", 0.8958, 0.7756, 0.3512], ["P", 0.5922, 0.218, 0.7552], ["O", 0.6467, 0.5107, 0.6545], ["Si", 0.4795, 0.767, 0.6506], ["O", 0.4611, 0.9276, 0.474], ["O", 0.7411, 0.761, 0.6875], ["O", 0.0311, 0.2984, 0.4285], ["Si", 0.0117, 0.486, 0.8601], ["O", 0.8438, 0.9739, 0.5563], ["Si", 0.8824, 0.484, 0.2648], ["Si", 0.1684, 0.6918, 0.7352], ["O", 0.8737, 0.1874, 0.2074], ["Si", 0.8951, 0.886, 0.6857], ["O", 0.3312, 0.7137, 0.6294], ["Si", 0.1855, 0.5849, 0.6415], ["Si", 0.5293, 0.0095, 0.6125], ["O", 0.3163, 0.9238, 0.2983], ["O", 0.363, 0.3376, 0.3974], ["Si", 0.4548, 0.9587, 0.3288], ["Si", 0.1589, 0.3466, 0.8654], ["O", 0.8565, 0.7253, 0.7974], ["P", 0.6783, 0.7034, 0.4619], ["O", 0.0445, 0.6795, 0.7641], ["Si", 0.9176, 0.6968, 0.7496], ["O", 0.4142, 0.9787, 0.6548], ["O", 0.0185, 0.692, 0.4935], ["O", 0.7717, 0.3431, 0.29], ["O", 0.3822, 0.2709, 0.4802], ["O", 0.5636, 0.1159, 0.325], ["O", 0.4093, 0.7041, 0.8275], ["O", 0.7956, 0.1357, 0.3169], ["Si", 0.0632, 0.6418, 0.4424], ["P", 0.1992, 0.3345, 0.6409], ["O", 0.1025, 0.2229, 0.6767], ["O", 0.1564, 0.6165, 0.8422], ["P", 0.8894, 0.6733, 0.5167], ["O", 0.1524, 0.1682, 0.4438], ["Si", 0.7263, 0.2253, 0.3282], ["Si", 0.9127, 0.6441, 0.3542], ["O", 0.5057, 0.8595, 0.3042], ["O", 0.7894, 0.9298, 0.3427], ["O", 0.0632, 0.3926, 0.5153], ["O", 0.6736, 0.0411, 0.5209], ["O", 0.3929, 0.0826, 0.4308], ["O", 0.1102, 0.3102, 0.5957], ["O", 0.5114, 0.0603, 0.7349], ["O", 0.8835, 0.9413, 0.8257], ["Si", 0.9992, 0.1358, 0.4242], ["P", 0.2844, 0.85, 0.249], ["O", 0.2858, 0.7089, 0.2594], ["Si", 0.8392, 0.856, 0.3805], ["O", 0.9419, 0.9649, 0.4171], ["O", 0.8778, 0.3038, 0.582], ["O", 0.7367, 0.238, 0.7556], ["O", 0.2819, 0.8576, 0.7282], ["O", 0.2086, 0.4664, 0.6637], ["O", 0.9312, 0.4026, 0.8123], ["O", 0.8864, 0.0943, 0.4706], ["O", 0.5091, 0.6459, 0.6524], ["O", 0.2382, 0.6171, 0.761], ["H", 0.9284, 0.2806, 0.217], ["H", 0.0991, 0.5407, 0.2495], ["H", 0.7392, 0.5335, 0.2277], ["H", 0.9055, 0.1401, 0.2277], ["H", 0.9191, 0.6095, 0.8897], ["H", 0.7947, 0.0356, 0.9228], ["H", 0.3289, 0.3285, 0.9007], ["H", 0.931, 0.8287, 0.909]]}, "definitions": "The barrier for holes is the channel's valence edge less the insulator's, and that for electrons is the insulator's conduction edge less the channel's. By our own rule, the glass's valence edge passes over one filled level for every 20 anions, which in oxides usually puts it 0.2 to 0.7 eV under the highest, and with nitrogen can put it further. Its conduction edge passes over up to as many empty levels that are spread over fewer than ten atoms.", "run_times": ["r²SCAN and HSE06 on the channel in our DFT code, 2 runs (3 to 12 atoms): 24 to 45 s each on 16 vCPUs (AMD EPYC, Intel Xeon).", "melt, quench and vibrations of the glass with PET-MAD, 6 runs (107 atoms): 1,689 to 2,292 s each on 4 vCPUs (AMD EPYC).", "r²SCAN relaxation of the glass in our DFT code, 6 runs (107 atoms): 137 to 376 s each on 16 vCPUs (AMD EPYC).", "levels of the glass in our DFT code, once with HSE06 and twice with dielectric-dependent PBE0, 6 runs (107 atoms): 205 to 397 s each on 16 vCPUs (AMD EPYC, Intel Xeon).", "melt and quench of the film with PET-MAD, 16 runs (138 atoms): 915 to 2,946 s each on 4 vCPUs (AMD EPYC, Intel Xeon).", "relaxation of the sheet on the film with PET-MAD and D3, 16 runs (174 atoms): 350 to 771 s each on 4 vCPUs (AMD EPYC).", "r²SCAN+rVV10 relaxation of the stack in our DFT code, 16 runs (174 atoms): 78 to 376 s each on 16 vCPUs (AMD EPYC, Intel Xeon)."]}